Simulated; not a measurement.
{"formula": "Ba4Sr3", "space_group": "I4/mmm", "property": "relaxed structure and formation energy", "method": {"name": "r²SCAN", "program": "dft", "known_error": "On alloys and other crystals with few anions or none in our tests, it missed measured formation enthalpies by 0.05 eV per atom and volumes by 1.5% on average. Its competing phases and elements may have used any of our builds. Put on one zero, their energies agreed within 0.13 meV per atom in nine of ten, but about one magnetic run in fifty ended in another state."}, "notes": ["A learned potential took the relaxation's first steps, and DFT finished it. No distortion of lower symmetry was looked for, except any that an order of spins or orbitals brings, so the crystal may be unstable against one.", "The hull is built from a list of measured and predicted phases of these elements, in the same method. Most of those were relaxed by a learned potential and then loosely by DFT, which in a few left the potential's cell as it was.", "The states at the Fermi level are averaged over about 0.1 eV.", "A label such as Ba1 counts that element's sites, in the structure's order.", "The formation energy is relative to bcc Ba and fcc Sr (ferromagnetic in r²SCAN, unlike the real metal; the moments lower that metal by about 8 meV per Sr atom).", "Our list of phases has no other structure of this formula, so none was compared."], "caution": "Some of these results are doubtful; see the notes after them.", "values": {"formation_energy_eV_per_atom": -0.021, "energy_above_hull_meV_per_atom": 0, "cohesive_energy_eV_per_atom": 1.95, "band_gap_eV": 0.0, "states_at_fermi_level_per_eV_per_atom": 0.63, "unenhanced_sommerfeld_coefficient_mJ_per_K2_per_mol_of_atoms": 1.48, "density_g_per_cm3": 3.07, "volume_Å3_per_atom": 62.81, "magnetic_order": "ferromagnetic", "kind_of_order_is_decided_in_this_method": true, "net_moment_μB_per_formula_unit": 0.28, "dimensions_of_bonding": 3, "is_polar": false, "nearest_neighbours_Å": {"Ba–Sr": 4.32}, "neighbours": {"Ba1": "4 Sr at 4.32 Å and 9 Ba (4 at 4.46, 1 at 4.98 and 4 at 4.99 Å)", "Ba2": "8 Sr at 4.32 Å and 6 Ba (1 at 4.97, 1 at 4.98 and 4 at 4.99 Å)", "Sr1": "8 Ba at 4.32 Å [cube]", "Sr2": "8 Ba at 4.32 Å [cube]"}, "lowest_mixture_of_other_formulas": [{"formula": "Ba13Sr2", "space_group": "P-1", "share_of_atoms": 0.636, "formation_energy_eV_per_atom": -0.022, "structure_is_from": "Alexandria"}, {"formula": "BaSr17", "space_group": "C2/m", "share_of_atoms": 0.364, "formation_energy_eV_per_atom": -0.006, "structure_is_by_analogy": true}], "energy_above_that_mixture_meV_per_atom": -5}, "structure": {"cell": {"a": 4.99, "c": 35.318}, "sites": [["Ba", "4e", 0, 0, 0.2885], ["Ba", "4e", 0, 0, 0.4296], ["Sr", "2a", 0, 0, 0], ["Sr", "4e", 0, 0, 0.141]], "relaxed_in": "r²SCAN", "before_relaxation": {"source": "a calculated one from the Alexandria database", "space_group": "I4/mmm", "cell": {"a": 4.903, "c": 34.44}, "sites": [["Ba", "4e", 0, 0, 0.2875], ["Ba", "4e", 0, 0, 0.4293], ["Sr", "2a", 0, 0, 0], ["Sr", "4e", 0, 0, 0.1417]]}}, "notes_on_the_results": {"notes": ["The relaxed crystal is itself among the listed phases, one from Alexandria.", "DFT often gives a metal weak moments that the real one lacks, so this one's may not be real."]}, "run_times": {"relaxation_and_ground_state": ["The learned potential PET-MAD, first guess at the structure, which DFT may not use (7 atoms): 10 s on 4 vCPUs (Intel Xeon).", "r²SCAN single point, 8 runs (7 atoms): from 8 s (81 k-points, light settings) to 81 s (81 k-points, spin-polarised, light settings) on 4 vCPUs (AMD EPYC), summing to 4.5 min.", "r²SCAN single point, 2 runs (14 atoms, 50 k-points, spin-polarised, light settings): 25 to 26 s each on 16 vCPUs (AMD EPYC).", "r²SCAN relaxation, 7 runs (7 atoms): from 12 s (200 k-points, 5 steps) to 71 s (128 k-points, spin-polarised, 6 steps) on 16 vCPUs (AMD EPYC), summing to 3.7 min.", "r²SCAN single point with band energies (7 atoms, 200 k-points, bands at 74 k-points, spin-polarised): 26 s on 16 vCPUs (AMD EPYC).", "Together these used 98 vCPU-minutes."]}}